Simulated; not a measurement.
{"material": "amorphous Ge₄₆Si₁₇Se₃₇", "nominal_atomic_percent": {"Ge": 46.0, "Se": 37.0, "Si": 17.0}, "how_its_cells_were_made": "A learned potential (a NEP) cooled 6 melts of about 100 atoms (starting temperature 1200 K) at 0.7 K/ps, under 0.3 GPa, and another, PET-MAD, annealed them. VASP, in r²SCAN+rVV10 without spin, then relaxed each glass's atoms and volume at 0 K. The melts were cooled under a load, which was chosen to bring six trial glasses near their measured densities. So fast a quench leaves more disorder than a real glass has, and the composition may really crystallise or unmix.", "cell": "Number 2 of 6. One cell's values scatter about the glass's.", "atoms_in_the_cell": {"Ge": 46, "Se": 37, "Si": 17}, "structure": {"method": "A learned potential's quench, last relaxed in r²SCAN+rVV10 by our DFT code.", "cubic_cell_side_angstrom": 13.587, "positions_angstrom": {"Ge": [[3.82, 3.76, 5.94], [11.25, 4.86, 10.9], [4.91, 11.83, 11.38], [7.49, 6.61, 10.56], [1.46, 3.99, 11.68], [3.47, 7.81, 7.73], [12.63, 0.42, 4.41], [3.63, 12.91, 13.14], [8.79, 3.81, 0.49], [4.39, 1.84, 10.49], [10.04, 1.64, 0.63], [10.07, 7.43, 13.55], [8.96, 2.97, 8.38], [13.55, 3.67, 7.11], [3.88, 8.46, 12.74], [11.84, 5.39, 6.75], [4.01, 9.72, 10.56], [10.58, 1.38, 3.2], [12.78, 2.3, 9.02], [8.98, 4.91, 11.88], [1.04, 12.44, 4.47], [2.19, 2.73, 0.12], [3.24, 13.45, 5.0], [10.33, 5.01, 8.64], [10.46, 13.08, 10.7], [6.93, 3.9, 4.14], [4.34, 1.65, 12.98], [7.66, 7.23, 0.76], [6.61, 2.44, 0.22], [10.64, 1.17, 8.74], [6.05, 10.87, 5.14], [7.37, 4.2, 6.9], [8.11, 2.91, 10.71], [2.77, 1.77, 8.62], [5.98, 7.02, 12.5], [0.18, 2.61, 4.88], [1.57, 8.01, 0.17], [4.84, 5.12, 2.01], [6.05, 0.02, 10.13], [8.02, 5.35, 2.32], [12.97, 4.58, 3.53], [12.78, 3.01, 11.39], [3.71, 11.62, 1.63], [1.48, 11.1, 2.45], [0.78, 5.57, 13.56], [10.11, 9.66, 1.26]], "Se": [[13.08, 7.41, 6.39], [3.74, 10.2, 5.74], [5.02, 12.79, 3.34], [2.28, 7.43, 4.0], [11.79, 9.83, 8.82], [10.87, 10.4, 5.15], [12.4, 4.69, 1.2], [8.22, 10.7, 2.21], [1.67, 13.28, 11.78], [8.81, 13.46, 4.1], [2.6, 2.26, 4.39], [8.01, 0.27, 0.01], [8.76, 11.73, 7.59], [0.75, 0.5, 8.71], [5.94, 8.57, 4.1], [5.44, 2.67, 2.39], [6.03, 5.35, 8.97], [0.52, 11.05, 6.38], [2.48, 5.81, 9.2], [5.48, 8.75, 9.01], [5.0, 4.8, 12.41], [8.79, 8.07, 7.04], [9.73, 2.97, 4.94], [12.67, 8.23, 2.75], [4.86, 5.45, 4.6], [9.65, 6.59, 3.67], [2.34, 4.57, 1.73], [5.86, 12.85, 7.82], [9.58, 9.29, 11.9], [2.04, 9.66, 9.08], [5.6, 2.44, 6.76], [6.59, 10.75, 12.69], [12.52, 6.91, 11.02], [0.94, 1.14, 1.52], [0.05, 9.66, 12.74], [11.34, 11.67, 1.5], [11.61, 0.03, 6.71]], "Si": [[10.86, 8.32, 10.27], [10.11, 9.91, 7.25], [0.0, 13.57, 13.34], [2.23, 4.09, 7.76], [9.93, 12.41, 5.74], [5.09, 9.92, 0.65], [13.47, 11.41, 0.66], [5.85, 3.69, 10.53], [1.29, 8.75, 2.43], [8.28, 0.57, 11.24], [3.68, 13.39, 7.45], [11.65, 1.05, 12.36], [10.86, 4.9, 4.61], [9.27, 7.1, 9.04], [6.71, 9.0, 2.04], [0.08, 6.8, 4.26], [2.56, 11.26, 7.38]]}}, "density": {"method": "The volume that VASP's r²SCAN+rVV10 gave after the learned potential's quench.", "known_error": "It was about 4% under the measured density in 32 chalcogenide glasses and films.", "g_per_cm3": 4.46}, "thermal_conductivity": {"method": "Calculated by the harmonic theory of Allen and Feldman, in r²SCAN+rVV10 without spin, by our plane-wave PAW DFT code. That relaxed the cell's atoms again at its volume, to 0.003 eV/Å, and found its force constants by perturbation theory, at 300 eV and Γ. They were interpolated to 4×4×4 wavevectors. The long-ranged forces of the Born charges are left out in this cell, where the filled and empty levels at that k-point, which may be a defect's, lie within 0.5 eV, and the levels there are smeared by 0.05 eV. A mode's diffusivity sums its couplings to the others by the heat flux, and we gave that sum's delta function a Gaussian's standard deviation of 0.52 meV, which is four spacings of the lower half of the modes. The modes have Bose–Einstein statistics, and the structure is frozen at every temperature. Anharmonicity, the long free paths of sound waves, any electrons' heat and a film's interfaces are left out.", "known_error": "It usually reads low, and it failed its check on changes. For about 35 chalcogenide glasses and films at room temperature, it gave a median of about 0.75 of the measured value, and 0.6 to 1.15 for eight in ten. Most bulk selenides read about 0.7, as did Ge₂Sb₂Te₅, the best-measured film, while one laboratory's films and two Te-rich glasses mostly read high. It followed the changes among bulk Ge–Ga–Se glasses, but among like tellurides it did worse than assuming none. Other temperatures are unchecked, and many such glasses soften or crystallise below 600 K.", "at_300_k_w_per_m_k": 0.234, "along_x_y_and_z_at_300_k_w_per_m_k": [0.236, 0.237, 0.229], "by_temperature_w_per_m_k": {"100 K": 0.202, "150 K": 0.22, "200 K": 0.228, "250 K": 0.232, "300 K": 0.234, "400 K": 0.236, "500 K": 0.237, "600 K": 0.238}}, "run_times": ["r²SCAN+rVV10 relaxation, perturbation theory and Allen–Feldman sums in our DFT code (100 atoms): 713 s on 16 vCPUs (AMD EPYC)."]}